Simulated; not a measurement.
{"formula": "BaSiF6", "space_group": "R-3m", "property": "electronic permittivity and Born charges", "method": {"name": "HSE06 perturbation theory, with the ions held, on the structure from r²SCAN", "program": "dft", "known_error": "In our tests of HSE06 on 19 crystals without moments, the electronic permittivity was typically 2% from the measured one, and at worst 35% too low."}, "notes": ["The indices and the reflectance, at normal incidence, hold well below the gap and above the vibrations, and the polarisability is by Clausius and Mossotti's relation. A single permittivity is a mean over directions, and the single index and the reflectance follow from the mean electronic permittivity. The principal indices are listed lowest first, and the birefringence is their spread.", "Tensors have x along a and y in the plane of a and b, and a Born tensor is that of the atom at its site's listed position, with a row for each direction of the field.", "The structure's stability wasn't tested in HSE06.", "The remaining notes are on the crystal's structure and ground state.", "The gap of a halide in r²SCAN is typically 25 to 35% too narrow, by our tests."], "values": {"electronic_permittivity": 2.12, "refractive_index": 1.46, "principal_refractive_indices": [1.449, 1.449, 1.472], "birefringence": 0.023, "reflectance_below_the_gap": 0.035, "electronic_polarisability_Å3_per_formula_unit": 6.78, "electronic_permittivity_tensor": [[2.1, 0, 0], [0, 2.1, 0], [0, 0, 2.17]], "born_charges_e": [{"site": "Ba", "mean": 2.68, "tensor": [[2.66, 0, 0], [0, 2.66, 0], [0, 0, 2.74]]}, {"site": "Si", "mean": 3.6, "tensor": [[3.48, 0, 0], [0, 3.48, 0], [0, 0, 3.82]]}, {"site": "F", "mean": -1.05, "tensor": [[-1.19, 0.29, -0.18], [0.29, -0.85, 0.1], [-0.19, 0.11, -1.09]]}]}, "structure": {"cell": {"a": 7.199, "c": 6.98}, "sites": [["Ba", "3a", 0, 0, 0], ["Si", "3b", 0, 0, 0.5], ["F", "18h", 0.1099, 0.8901, 0.643]], "relaxed_in": "r²SCAN", "starting_structure": "a measured one from the Crystallography Open Database"}, "ground_state": {"method": "r²SCAN", "program": "dft", "energy_above_hull_meV_per_atom": 0, "magnetic_order": "none"}, "run_times": {"this_property": ["HSE06 single point (8 atoms, 3×3×3 k-mesh): 5 s on 16 vCPUs (AMD EPYC).", "HSE06 DFPT permittivity and Born charges with their ground state (8 atoms, 3×3×3 k-mesh, 4×4×4 k-mesh for the field's response in a reduced basis, 3×3×3 k-mesh for the exact exchange in that response): 5.5 min on 16 vCPUs (AMD EPYC).", "Together these used 90 vCPU-minutes."]}}